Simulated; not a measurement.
{"series": "β-hydride elimination, as the cover of the other sites changes (reaction: C(CH₃)₃* → H* + CH₂C(CH₃)₂(g); crystal: Si; face: (001)-2×1; other atom's group: H; at the two atoms of one dimer (Si–C(CH₃)₃ and Si–H))", "what_changes": "the cover of the other sites", "about": "These values are gathered from the members' own records, and the series may have further members that aren't given here. A pair of members is compared in the methods that have both. The methods disagree on it if two put it in opposite orders, each by more than any stated margin, and it's otherwise too close to tell if one is within that margin. Signs are counted likewise. A percentage is null where the mean size is within the margin. Agreement between methods doesn't show that they're right.", "quantities": [{"quantity": "the reaction energy, in eV", "methods_and_checks": ["Plane-wave PAW DFT on slabs in the DFT code, with no zero-point terms. A learned potential proposed the structures, r²SCAN+rVV10 converged them, and any other method is a single point on those. Too few measurements were found to check this sort of step. Against 2 barriers to ethylene's leaving from ethyl groups on Si(001), with and without Ge, with zero-point terms added and the lowest of our mechanisms for each, r²SCAN+rVV10 was off by 0.06 eV on average (3% of their mean size), and too high in 1. On the same structures the error was 0.17 eV (9%) in HSE06-D3(BJ), 0.16 eV (8%) in rev-vdW-DF2, 0.59 eV (31%) in RPBE. Both references rest on desorption peaks with an assumed prefactor, and are uncertain by about 15%. RPBE has no dispersion term, so can put a state that dispersion binds, as it does a large adsorbed molecule, far too high. The methods' agreement is therefore also counted without it."], "members": [{"member": "H", "r²SCAN+rVV10": 1.35, "HSE06-D3(BJ)": 1.49, "rev-vdW-DF2": 1.26, "RPBE": 0.36, "ωB97M-V": 1.44}, {"member": "none", "note": "Its own record lists a doubt.", "r²SCAN+rVV10": 1.57, "HSE06-D3(BJ)": 1.69, "rev-vdW-DF2": 1.48, "RPBE": 0.66}], "agreement": {"margin": 0.03, "all methods but RPBE": {"on_each_member's_sign": {"agree": 2, "disagree": 0}, "on_each_pair's_order": {"agree": 1, "disagree": 0}}, "all methods": {"on_each_member's_sign": {"agree": 2, "disagree": 0}, "on_each_pair's_order": {"agree": 1, "disagree": 0}}, "HSE06-D3(BJ) against r²SCAN+rVV10": {"on_each_member's_sign": {"agree": 2, "disagree": 0}, "on_each_pair's_order": {"agree": 1, "disagree": 0}, "mean_difference": 0.13, "mean_absolute_difference_as_percent_of_the_mean_size": 8.9, "mean_absolute_difference_in_changes_between_members_as_percent_of_their_mean_size": 9.1}, "rev-vdW-DF2 against r²SCAN+rVV10": {"on_each_member's_sign": {"agree": 2, "disagree": 0}, "on_each_pair's_order": {"agree": 1, "disagree": 0}, "mean_difference": -0.09, "mean_absolute_difference_as_percent_of_the_mean_size": 6.2, "mean_absolute_difference_in_changes_between_members_as_percent_of_their_mean_size": 0.0}, "RPBE against r²SCAN+rVV10": {"on_each_member's_sign": {"agree": 2, "disagree": 0}, "on_each_pair's_order": {"agree": 1, "disagree": 0}, "mean_difference": -0.95, "mean_absolute_difference_as_percent_of_the_mean_size": 65.1, "mean_absolute_difference_in_changes_between_members_as_percent_of_their_mean_size": 36.4}}}]}